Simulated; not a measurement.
{"material": "amorphous Hf₀.₈Sr₀.₂O₁.₃₁N₀.₃₃ on 4H-SiC", "family": "amorphous insulators on GaN and silicon carbide", "design": {"channel": "4H-SiC", "host": "Hf", "guest": "Sr", "share": 0.2, "nitrogen": 0.2}, "what": "one periodic stack of amorphous Hf₀.₈Sr₀.₂O₁.₃₁N₀.₃₃ and 4H-SiC(0001), with two interfaces", "formula": "Hf29Sr7C120H24N14O56Si120", "method": "Quenched from the melt with the learned potential PET-MAD, and partly relaxed in r²SCAN with the channel's inner planes held. The barriers use this stack's line-up, HSE06 edges for the channel, and dielectric-dependent PBE0 edges for the vibrating glass. The channel is two mirrored halves, whose backs are capped with hydrogen and face each other across a gap.", "check_against_measurements": {"summary": "Barriers for holes were compared with 18 photoemission values from three groups, mostly of simple oxides on GaN. A change of insulator within one group's values was 0.63 eV off, against 1.03 eV for predicting no change, but among the metal oxides alone it was hardly better than predicting no change. Barriers for electrons failed the same check (1.6 eV off, no better than no change), and oxynitrides, the interface's own dipole and the other properties are unchecked.", "properties": {"barrier for holes": {"bar": "missed, with an error in a change of 0.63 eV, where 0.5 was allowed and predicting no change gives 1.03", "least_change_taken_as_resolved": "0.65 eV"}}, "failed": {"barrier for electrons": "an error in a change of 1.63 eV, against a bar of 0.50 and 1.60 for predicting no change"}}, "known_limit": "Against 12 measured cases on GaN and SiC, ten of this method's conduction edges were within about 0.8 eV, as often high as low. MgO's was about 3 eV too low, and that of an oxide of Al and Ti 1.5 eV too high. So a change in the barrier for electrons between insulators was no better than predicting none.", "caveats": ["By our own rule, a cell is partly crystallised if its cations' strongest Bragg peak is over half a perfect crystal's. Glassy ones have 0.15 to 0.4 of it, and some lie between.", "The hybrid's gaps of these glasses can miss those of real films by about 2 eV either way. Silica's is 9.9 eV against a measured 8.9 (Afanas'ev and Stesmans, 2000), and MgO's barriers on GaN are 2.3 eV for holes and 0.1 for electrons, against a measured 1.2 and 2.8 (Supardan and colleagues, 2019)."], "against_photoemission": "This very pair wasn't compared. In the check's HfO₂ on 4H-SiC, the insulator's conduction edge over the channel's valence edge is 0.23 eV above one group's measured value, and the barrier for holes is 0.57 eV above one group's measured value. Nitrogen moves the valence edge, and this design may miss by another amount.", "quench_ps": 13.8, "partly_crystallised": false, "strongest_bragg_peak_of_the_cations": 0.249, "barriers_ev": {"electrons": 0.268, "holes": 1.272}, "r2scan_gap_at_one_k_point_ev": 2.815, "largest_force_left_ev_angstrom": 0.058, "structure_from_learned_potential": {"lattice_angstrom": [[9.228, 5.328, 0.0], [-9.228, 5.328, 0.0], [0.0, 0.0, 44.175]], "sites_fractional": [["Si", 0.0015, 0.5002, 0.622], ["Si", 0.1666, 0.837, 0.6212], ["Si", 0.9967, 0.0008, 0.6193], ["Si", 0.1671, 0.3339, 0.6205], ["Si", 0.3376, 0.6734, 0.6193], ["Si", 0.3315, 0.1659, 0.6202], ["Si", 0.4985, 0.5001, 0.6212], ["Si", 0.668, 0.8382, 0.6217], ["Si", 0.5078, 0.0092, 0.6207], ["Si", 0.665, 0.3357, 0.6202], ["Si", 0.8345, 0.6676, 0.6219], ["Si", 0.8347, 0.1708, 0.6204], ["C", 0.1669, 0.6696, 0.607], ["C", 0.3343, 0.0012, 0.6068], ["C", 0.1661, 0.167, 0.6064], ["C", 0.3338, 0.5026, 0.6064], ["C", 0.5031, 0.8385, 0.6063], ["C", 0.4979, 0.3333, 0.6062], ["C", 0.6671, 0.6684, 0.608], ["C", 0.8328, 0.0032, 0.606], ["C", 0.6712, 0.1736, 0.6056], ["C", 0.8343, 0.5012, 0.6071], ["C", 0.9995, 0.8346, 0.6065], ["C", 0.0018, 0.3354, 0.6064], ["Si", 0.1664, 0.6672, 0.5637], ["Si", 0.3333, 0.9999, 0.5637], ["Si", 0.1665, 0.1668, 0.5633], ["Si", 0.3334, 0.5004, 0.5635], ["Si", 0.5007, 0.8343, 0.5635], ["Si", 0.4996, 0.3331, 0.5634], ["Si", 0.6668, 0.667, 0.5642], ["Si", 0.8329, 0.0005, 0.5633], ["Si", 0.6676, 0.1681, 0.5632], ["Si", 0.8336, 0.5, 0.5639], ["Si", 0.9997, 0.8332, 0.5636], ["Si", 0.0001, 0.3338, 0.5636], ["C", 0.1667, 0.5, 0.5492], ["C", 0.3333, 0.8333, 0.5492], ["C", 0.1667, 1.0, 0.5492], ["C", 0.3333, 0.3333, 0.5492], ["C", 0.5, 0.6667, 0.5492], ["C", 0.5, 0.1667, 0.5492], ["C", 0.6667, 0.5, 0.5492], ["C", 0.8333, 0.8333, 0.5492], ["C", 0.6667, 1.0, 0.5492], ["C", 0.8333, 0.3333, 0.5492], ["C", 0.0, 0.6667, 0.5492], ["C", 0.0, 0.1667, 0.5492], ["Si", 0.1667, 0.5, 0.5064], ["Si", 0.3333, 0.8333, 0.5064], ["Si", 0.1667, 1.0, 0.5064], ["Si", 0.3333, 0.3333, 0.5064], ["Si", 0.5, 0.6667, 0.5064], ["Si", 0.5, 0.1667, 0.5064], ["Si", 0.6667, 0.5, 0.5064], ["Si", 0.8333, 0.8333, 0.5064], ["Si", 0.6667, 1.0, 0.5064], ["Si", 0.8333, 0.3333, 0.5064], ["Si", 0.0, 0.6667, 0.5064], ["Si", 0.0, 0.1667, 0.5064], ["C", 0.1667, 0.6667, 0.4921], ["C", 0.3333, 0.0, 0.4921], ["C", 0.1667, 0.1667, 0.4921], ["C", 0.3333, 0.5, 0.4921], ["C", 0.5, 0.8333, 0.4921], ["C", 0.5, 0.3333, 0.4921], ["C", 0.6667, 0.6667, 0.4921], ["C", 0.8333, 0.0, 0.4921], ["C", 0.6667, 0.1667, 0.4921], ["C", 0.8333, 0.5, 0.4921], ["C", 0.0, 0.8333, 0.4921], ["C", 0.0, 0.3333, 0.4921], ["Si", 0.1667, 0.6667, 0.4493], ["Si", 0.3333, 0.0, 0.4493], ["Si", 0.1667, 0.1667, 0.4493], ["Si", 0.3333, 0.5, 0.4493], ["Si", 0.5, 0.8333, 0.4493], ["Si", 0.5, 0.3333, 0.4493], ["Si", 0.6667, 0.6667, 0.4493], ["Si", 0.8333, 0.0, 0.4493], ["Si", 0.6667, 0.1667, 0.4493], ["Si", 0.8333, 0.5, 0.4493], ["Si", 0.0, 0.8333, 0.4493], ["Si", 0.0, 0.3333, 0.4493], ["C", 1.0, 0.5, 0.4352], ["C", 0.1667, 0.8333, 0.4352], ["C", 0.0, 0.0, 0.4352], ["C", 0.1667, 0.3333, 0.4352], ["C", 0.3333, 0.6667, 0.4352], ["C", 0.3333, 0.1667, 0.4352], ["C", 0.5, 0.5, 0.4352], ["C", 0.6667, 0.8333, 0.4352], ["C", 0.5, 1.0, 0.4352], ["C", 0.6667, 0.3333, 0.4352], ["C", 0.8333, 0.6667, 0.4352], ["C", 0.8333, 0.1667, 0.4352], ["Si", 1.0, 0.5, 0.3924], ["Si", 0.1667, 0.8333, 0.3924], ["Si", 0.0, 0.0, 0.3924], ["Si", 0.1667, 0.3333, 0.3924], ["Si", 0.3333, 0.6667, 0.3924], ["Si", 0.3333, 0.1667, 0.3924], ["Si", 0.5, 0.5, 0.3924], ["Si", 0.6667, 0.8333, 0.3924], ["Si", 0.5, 1.0, 0.3924], ["Si", 0.6667, 0.3333, 0.3924], ["Si", 0.8333, 0.6667, 0.3924], ["Si", 0.8333, 0.1667, 0.3924], ["C", 0.1667, 0.6667, 0.3781], ["C", 0.3333, 0.0, 0.3781], ["C", 0.1667, 0.1667, 0.3781], ["C", 0.3333, 0.5, 0.3781], ["C", 0.5, 0.8333, 0.3781], ["C", 0.5, 0.3333, 0.3781], ["C", 0.6667, 0.6667, 0.3781], ["C", 0.8333, 0.0, 0.3781], ["C", 0.6667, 0.1667, 0.3781], ["C", 0.8333, 0.5, 0.3781], ["C", 0.0, 0.8333, 0.3781], ["C", 0.0, 0.3333, 0.3781], ["H", 0.1667, 0.6667, 0.3539], ["H", 0.3333, 0.0, 0.3539], ["H", 0.1667, 0.1667, 0.3539], ["H", 0.3333, 0.5, 0.3539], ["H", 0.5, 0.8333, 0.3539], ["H", 0.5, 0.3333, 0.3539], ["H", 0.6667, 0.6667, 0.3539], ["H", 0.8333, 0.0, 0.3539], ["H", 0.6667, 0.1667, 0.3539], ["H", 0.8333, 0.5, 0.3539], ["H", 0.0, 0.8333, 0.3539], ["H", 0.0, 0.3333, 0.3539], ["Si", 0.9965, 0.4996, 0.0006], ["Si", 0.1657, 0.8355, 0.0006], ["Si", 0.995, 0.0014, 0.997], ["Si", 0.1672, 0.3394, 0.9968], ["Si", 0.3332, 0.6691, 0.9999], ["Si", 0.3364, 0.1688, 0.9989], ["Si", 0.4971, 0.5068, 0.0005], ["Si", 0.6639, 0.8314, 0.0004], ["Si", 0.5026, 0.0006, 0.0011], ["Si", 0.6713, 0.3317, 0.0022], ["Si", 0.8267, 0.6617, 0.9982], ["Si", 0.834, 0.1662, 0.0023], ["C", 0.1651, 0.6674, 0.0135], ["C", 0.334, 0.002, 0.0143], ["C", 0.1665, 0.1691, 0.011], ["C", 0.3296, 0.5013, 0.0143], ["C", 0.4983, 0.8328, 0.0147], ["C", 0.5017, 0.3372, 0.0127], ["C", 0.6653, 0.6669, 0.0147], ["C", 0.8321, 0.9988, 0.0145], ["C", 0.6672, 0.1649, 0.0159], ["C", 0.8335, 0.501, 0.015], ["C", 0.9966, 0.8341, 0.0122], ["C", 0.0011, 0.3349, 0.014], ["Si", 0.1664, 0.6667, 0.0569], ["Si", 0.3332, 0.0005, 0.057], ["Si", 0.1664, 0.1671, 0.0557], ["Si", 0.3323, 0.5, 0.0569], ["Si", 0.4996, 0.8329, 0.0572], ["Si", 0.5, 0.3341, 0.0566], ["Si", 0.6666, 0.6667, 0.057], ["Si", 0.8334, 0.9994, 0.057], ["Si", 0.6668, 0.166, 0.0579], ["Si", 0.8336, 0.5006, 0.0573], ["Si", 0.999, 0.8338, 0.0561], ["Si", 0.0008, 0.3338, 0.057], ["C", 0.1667, 0.5, 0.0711], ["C", 0.3333, 0.8333, 0.0711], ["C", 0.1667, 1.0, 0.0711], ["C", 0.3333, 0.3333, 0.0711], ["C", 0.5, 0.6667, 0.0711], ["C", 0.5, 0.1667, 0.0711], ["C", 0.6667, 0.5, 0.0711], ["C", 0.8333, 0.8333, 0.0711], ["C", 0.6667, 1.0, 0.0711], ["C", 0.8333, 0.3333, 0.0711], ["C", 0.0, 0.6667, 0.0711], ["C", 0.0, 0.1667, 0.0711], ["Si", 0.1667, 0.5, 0.114], ["Si", 0.3333, 0.8333, 0.114], ["Si", 0.1667, 1.0, 0.114], ["Si", 0.3333, 0.3333, 0.114], ["Si", 0.5, 0.6667, 0.114], ["Si", 0.5, 0.1667, 0.114], ["Si", 0.6667, 0.5, 0.114], ["Si", 0.8333, 0.8333, 0.114], ["Si", 0.6667, 1.0, 0.114], ["Si", 0.8333, 0.3333, 0.114], ["Si", 0.0, 0.6667, 0.114], ["Si", 0.0, 0.1667, 0.114], ["C", 0.1667, 0.6667, 0.1283], ["C", 0.3333, 0.0, 0.1283], ["C", 0.1667, 0.1667, 0.1283], ["C", 0.3333, 0.5, 0.1283], ["C", 0.5, 0.8333, 0.1283], ["C", 0.5, 0.3333, 0.1283], ["C", 0.6667, 0.6667, 0.1283], ["C", 0.8333, 0.0, 0.1283], ["C", 0.6667, 0.1667, 0.1283], ["C", 0.8333, 0.5, 0.1283], ["C", 0.0, 0.8333, 0.1283], ["C", 0.0, 0.3333, 0.1283], ["Si", 0.1667, 0.6667, 0.171], ["Si", 0.3333, 0.0, 0.171], ["Si", 0.1667, 0.1667, 0.171], ["Si", 0.3333, 0.5, 0.171], ["Si", 0.5, 0.8333, 0.171], ["Si", 0.5, 0.3333, 0.171], ["Si", 0.6667, 0.6667, 0.171], ["Si", 0.8333, 0.0, 0.171], ["Si", 0.6667, 0.1667, 0.171], ["Si", 0.8333, 0.5, 0.171], ["Si", 0.0, 0.8333, 0.171], ["Si", 0.0, 0.3333, 0.171], ["C", 1.0, 0.5, 0.1851], ["C", 0.1667, 0.8333, 0.1851], ["C", 0.0, 0.0, 0.1851], ["C", 0.1667, 0.3333, 0.1851], ["C", 0.3333, 0.6667, 0.1851], ["C", 0.3333, 0.1667, 0.1851], ["C", 0.5, 0.5, 0.1851], ["C", 0.6667, 0.8333, 0.1851], ["C", 0.5, 1.0, 0.1851], ["C", 0.6667, 0.3333, 0.1851], ["C", 0.8333, 0.6667, 0.1851], ["C", 0.8333, 0.1667, 0.1851], ["Si", 1.0, 0.5, 0.228], ["Si", 0.1667, 0.8333, 0.228], ["Si", 0.0, 0.0, 0.228], ["Si", 0.1667, 0.3333, 0.228], ["Si", 0.3333, 0.6667, 0.228], ["Si", 0.3333, 0.1667, 0.228], ["Si", 0.5, 0.5, 0.228], ["Si", 0.6667, 0.8333, 0.228], ["Si", 0.5, 1.0, 0.228], ["Si", 0.6667, 0.3333, 0.228], ["Si", 0.8333, 0.6667, 0.228], ["Si", 0.8333, 0.1667, 0.228], ["C", 0.1667, 0.6667, 0.2423], ["C", 0.3333, 0.0, 0.2423], ["C", 0.1667, 0.1667, 0.2423], ["C", 0.3333, 0.5, 0.2423], ["C", 0.5, 0.8333, 0.2423], ["C", 0.5, 0.3333, 0.2423], ["C", 0.6667, 0.6667, 0.2423], ["C", 0.8333, 0.0, 0.2423], ["C", 0.6667, 0.1667, 0.2423], ["C", 0.8333, 0.5, 0.2423], ["C", 0.0, 0.8333, 0.2423], ["C", 0.0, 0.3333, 0.2423], ["H", 0.1667, 0.6667, 0.2665], ["H", 0.3333, 0.0, 0.2665], ["H", 0.1667, 0.1667, 0.2665], ["H", 0.3333, 0.5, 0.2665], ["H", 0.5, 0.8333, 0.2665], ["H", 0.5, 0.3333, 0.2665], ["H", 0.6667, 0.6667, 0.2665], ["H", 0.8333, 0.0, 0.2665], ["H", 0.6667, 0.1667, 0.2665], ["H", 0.8333, 0.5, 0.2665], ["H", 0.0, 0.8333, 0.2665], ["H", 0.0, 0.3333, 0.2665], ["O", 0.1226, 0.6743, 0.9073], ["O", 0.713, 0.1199, 0.9121], ["O", 0.8352, 0.1739, 0.6582], ["N", 0.0027, 0.359, 0.9065], ["O", 0.0815, 0.5646, 0.8463], ["O", 0.3448, 0.3239, 0.7745], ["O", 0.6902, 0.3183, 0.9659], ["O", 0.0156, 0.0764, 0.7124], ["Sr", 0.5768, 0.4061, 0.9361], ["Sr", 0.127, 0.1849, 0.9132], ["O", 0.6168, 0.3668, 0.7763], ["Hf", 0.2222, 0.5542, 0.8131], ["O", 0.5992, 0.6149, 0.8369], ["N", 0.4954, 0.0745, 0.7756], ["O", 0.3219, 0.1617, 0.6584], ["Hf", 0.4359, 0.2067, 0.754], ["Hf", 0.6117, 0.4506, 0.8632], ["O", 0.9627, 0.722, 0.7947], ["Hf", 0.1536, 0.5262, 0.9316], ["O", 0.8841, 0.9469, 0.9024], ["O", 0.9745, 0.0041, 0.9596], ["Hf", 0.6358, 0.2433, 0.8154], ["O", 0.1608, 0.8448, 0.6592], ["O", 0.608, 0.8505, 0.9026], ["Sr", 0.3822, 0.894, 0.6918], ["Hf", 0.4843, 0.3324, 0.6865], ["N", 0.7188, 0.9495, 0.7829], ["Hf", 0.8426, 0.1043, 0.8128], ["O", 0.7632, 0.8229, 0.716], ["Hf", 0.3372, 0.0848, 0.8694], ["Hf", 0.1411, 0.0234, 0.689], ["O", 0.7905, 0.2326, 0.7874], ["Hf", 0.2283, 0.2111, 0.8162], ["O", 0.0666, 0.8448, 0.7135], ["O", 0.6514, 0.3353, 0.6584], ["Hf", 0.781, 0.9891, 0.9359], ["O", 0.1765, 0.8432, 0.9629], ["Hf", 0.6221, 0.0232, 0.8709], ["Hf", 0.3414, 0.9904, 0.9394], ["O", 0.4786, 0.2724, 0.8904], ["Hf", 0.5851, 0.6723, 0.7333], ["O", 0.3421, 0.6788, 0.6572], ["O", 0.9902, 0.4891, 0.9628], ["Hf", 0.5264, 0.4765, 0.7956], ["O", 0.3332, 0.6679, 0.962], ["Sr", 0.9347, 0.8859, 0.7609], ["Hf", 0.587, 0.7718, 0.8077], ["Hf", 0.1982, 0.5118, 0.6802], ["O", 0.6787, 0.8575, 0.6582], ["O", 0.3061, 0.1747, 0.716], ["Hf", 0.7621, 0.2777, 0.6908], ["N", 0.1947, 0.8591, 0.8473], ["O", 0.3534, 0.166, 0.9611], ["O", 0.2544, 0.7505, 0.7854], ["O", 0.5297, 0.0342, 0.6563], ["O", 0.2166, 0.0166, 0.9089], ["O", 0.2418, 0.0543, 0.787], ["Hf", 0.3244, 0.9394, 0.8055], ["O", 0.5046, 0.003, 0.9641], ["O", 0.3886, 0.7293, 0.8379], ["N", 0.4684, 0.3106, 0.8302], ["O", 0.5376, 0.4713, 0.7202], ["Sr", 0.1137, 0.2738, 0.7469], ["Sr", 0.88, 0.4906, 0.7671], ["O", 0.4838, 0.5227, 0.9635], ["Hf", 0.2794, 0.6506, 0.7476], ["O", 0.8575, 0.4719, 0.7127], ["N", 0.7867, 0.2037, 0.8485], ["O", 0.8094, 0.6397, 0.9623], ["Sr", 0.975, 0.7825, 0.9241], ["Hf", 0.9863, 0.6539, 0.6878], ["O", 0.8502, 0.6659, 0.6588], ["O", 0.0272, 0.1276, 0.7961], ["N", 0.7791, 0.4577, 0.8377], ["Hf", 0.8999, 0.3949, 0.8686], ["O", 0.4881, 0.4808, 0.6579], ["Hf", 0.6331, 0.0221, 0.7524], ["O", 0.1826, 0.1284, 0.857], ["O", 0.1694, 0.3594, 0.9596], ["O", 0.3283, 0.61, 0.9031], ["N", 0.7727, 0.1251, 0.717], ["O", 0.9904, 0.0029, 0.657], ["Hf", 0.2716, 0.7499, 0.8741], ["O", 0.5681, 0.2225, 0.7141], ["O", 0.2809, 0.4936, 0.7208], ["O", 0.4096, 0.944, 0.8962], ["Hf", 0.8259, 0.3118, 0.9343], ["O", 0.8706, 0.7232, 0.8685], ["N", 0.6638, 0.672, 0.7749], ["Hf", 0.5001, 0.6731, 0.9325], ["O", 0.2076, 0.3795, 0.829], ["O", 0.1699, 0.6587, 0.7112], ["Hf", 0.9811, 0.6924, 0.8362], ["O", 0.8383, 0.1659, 0.9646], ["O", 0.1082, 0.4783, 0.7738], ["Hf", 0.8231, 0.9997, 0.6884], ["O", 0.6017, 0.5965, 0.9], ["N", 0.4898, 0.0568, 0.84], ["O", 0.1699, 0.338, 0.6578], ["N", 0.4859, 0.8098, 0.7364], ["O", 0.3986, 0.596, 0.7868], ["N", 0.7111, 0.9215, 0.8434], ["Hf", 0.7293, 0.7907, 0.8747], ["N", 0.0106, 0.4996, 0.6613], ["O", 0.7719, 0.4148, 0.9007], ["N", 0.6512, 0.825, 0.9618]]}, "structure_after_r2scan": {"lattice_angstrom": [[9.228, 5.328, 0.0], [-9.228, 5.328, 0.0], [0.0, 0.0, 44.175]], "sites_fractional": [["Si", 0.0019, 0.4992, 0.6216], ["Si", 0.1669, 0.8358, 0.6211], ["Si", 0.9969, 0.9995, 0.6191], ["Si", 0.1666, 0.3326, 0.6199], ["Si", 0.3371, 0.6716, 0.6191], ["Si", 0.3304, 0.1645, 0.6198], ["Si", 0.4985, 0.4986, 0.6212], ["Si", 0.6673, 0.8362, 0.6215], ["Si", 0.5075, 0.0089, 0.6207], ["Si", 0.665, 0.3349, 0.6199], ["Si", 0.835, 0.6665, 0.6217], ["Si", 0.8347, 0.1689, 0.6201], ["C", 0.1673, 0.669, 0.6068], ["C", 0.3343, 0.0004, 0.6067], ["C", 0.1656, 0.1661, 0.606], ["C", 0.3341, 0.5017, 0.6063], ["C", 0.5026, 0.8376, 0.6064], ["C", 0.4977, 0.3322, 0.6062], ["C", 0.667, 0.667, 0.608], ["C", 0.8326, 0.0014, 0.6059], ["C", 0.671, 0.1724, 0.6055], ["C", 0.8342, 0.5003, 0.6069], ["C", 0.9999, 0.8338, 0.6064], ["C", 0.0012, 0.3338, 0.6061], ["Si", 0.1665, 0.6672, 0.5637], ["Si", 0.3334, 0.9996, 0.5637], ["Si", 0.1664, 0.1665, 0.5632], ["Si", 0.3336, 0.5003, 0.5635], ["Si", 0.5006, 0.8342, 0.5636], ["Si", 0.4995, 0.3329, 0.5634], ["Si", 0.6667, 0.6666, 0.5643], ["Si", 0.8329, 0.0002, 0.5633], ["Si", 0.6677, 0.1679, 0.5632], ["Si", 0.8336, 0.4998, 0.5638], ["Si", 0.9998, 0.833, 0.5636], ["Si", 0.9999, 0.3334, 0.5635], ["C", 0.1667, 0.5, 0.5492], ["C", 0.3333, 0.8333, 0.5492], ["C", 0.1667, 1.0, 0.5492], ["C", 0.3333, 0.3333, 0.5492], ["C", 0.5, 0.6667, 0.5492], ["C", 0.5, 0.1667, 0.5492], ["C", 0.6667, 0.5, 0.5492], ["C", 0.8333, 0.8333, 0.5492], ["C", 0.6667, 1.0, 0.5492], ["C", 0.8333, 0.3333, 0.5492], ["C", 0.0, 0.6667, 0.5492], ["C", 0.0, 0.1667, 0.5492], ["Si", 0.1667, 0.5, 0.5064], ["Si", 0.3333, 0.8333, 0.5064], ["Si", 0.1667, 1.0, 0.5064], ["Si", 0.3333, 0.3333, 0.5064], ["Si", 0.5, 0.6667, 0.5064], ["Si", 0.5, 0.1667, 0.5064], ["Si", 0.6667, 0.5, 0.5064], ["Si", 0.8333, 0.8333, 0.5064], ["Si", 0.6667, 1.0, 0.5064], ["Si", 0.8333, 0.3333, 0.5064], ["Si", 0.0, 0.6667, 0.5064], ["Si", 0.0, 0.1667, 0.5064], ["C", 0.1667, 0.6667, 0.4921], ["C", 0.3333, 0.0, 0.4921], ["C", 0.1667, 0.1667, 0.4921], ["C", 0.3333, 0.5, 0.4921], ["C", 0.5, 0.8333, 0.4921], ["C", 0.5, 0.3333, 0.4921], ["C", 0.6667, 0.6667, 0.4921], ["C", 0.8333, 0.0, 0.4921], ["C", 0.6667, 0.1667, 0.4921], ["C", 0.8333, 0.5, 0.4921], ["C", 0.0, 0.8333, 0.4921], ["C", 0.0, 0.3333, 0.4921], ["Si", 0.1667, 0.6667, 0.4493], ["Si", 0.3333, 0.0, 0.4493], ["Si", 0.1667, 0.1667, 0.4493], ["Si", 0.3333, 0.5, 0.4493], ["Si", 0.5, 0.8333, 0.4493], ["Si", 0.5, 0.3333, 0.4493], ["Si", 0.6667, 0.6667, 0.4493], ["Si", 0.8333, 0.0, 0.4493], ["Si", 0.6667, 0.1667, 0.4493], ["Si", 0.8333, 0.5, 0.4493], ["Si", 0.0, 0.8333, 0.4493], ["Si", 0.0, 0.3333, 0.4493], ["C", 1.0, 0.5, 0.4352], ["C", 0.1667, 0.8333, 0.4352], ["C", 0.0, 0.0, 0.4352], ["C", 0.1667, 0.3333, 0.4352], ["C", 0.3333, 0.6667, 0.4352], ["C", 0.3333, 0.1667, 0.4352], ["C", 0.5, 0.5, 0.4352], ["C", 0.6667, 0.8333, 0.4352], ["C", 0.5, 1.0, 0.4352], ["C", 0.6667, 0.3333, 0.4352], ["C", 0.8333, 0.6667, 0.4352], ["C", 0.8333, 0.1667, 0.4352], ["Si", 1.0, 0.5, 0.3924], ["Si", 0.1667, 0.8333, 0.3924], ["Si", 0.0, 0.0, 0.3924], ["Si", 0.1667, 0.3333, 0.3924], ["Si", 0.3333, 0.6667, 0.3924], ["Si", 0.3333, 0.1667, 0.3924], ["Si", 0.5, 0.5, 0.3924], ["Si", 0.6667, 0.8333, 0.3924], ["Si", 0.5, 1.0, 0.3924], ["Si", 0.6667, 0.3333, 0.3924], ["Si", 0.8333, 0.6667, 0.3924], ["Si", 0.8333, 0.1667, 0.3924], ["C", 0.1667, 0.6667, 0.3781], ["C", 0.3333, 0.0, 0.3781], ["C", 0.1667, 0.1667, 0.3781], ["C", 0.3333, 0.5, 0.3781], ["C", 0.5, 0.8333, 0.3781], ["C", 0.5, 0.3333, 0.3781], ["C", 0.6667, 0.6667, 0.3781], ["C", 0.8333, 0.0, 0.3781], ["C", 0.6667, 0.1667, 0.3781], ["C", 0.8333, 0.5, 0.3781], ["C", 0.0, 0.8333, 0.3781], ["C", 0.0, 0.3333, 0.3781], ["H", 0.1667, 0.6667, 0.3539], ["H", 0.3333, 0.0, 0.3539], ["H", 0.1667, 0.1667, 0.3539], ["H", 0.3333, 0.5, 0.3539], ["H", 0.5, 0.8333, 0.3539], ["H", 0.5, 0.3333, 0.3539], ["H", 0.6667, 0.6667, 0.3539], ["H", 0.8333, 0.0, 0.3539], ["H", 0.6667, 0.1667, 0.3539], ["H", 0.8333, 0.5, 0.3539], ["H", 0.0, 0.8333, 0.3539], ["H", 0.0, 0.3333, 0.3539], ["Si", 0.996, 0.4967, 0.0004], ["Si", 0.1648, 0.832, 0.0005], ["Si", 0.9948, 0.9988, 0.9972], ["Si", 0.1671, 0.3364, 0.9972], ["Si", 0.3332, 0.6665, 0.9999], ["Si", 0.335, 0.165, 0.9986], ["Si", 0.4971, 0.504, 0.0005], ["Si", 0.6634, 0.8292, 0.0003], ["Si", 0.5019, 0.9984, 0.001], ["Si", 0.6714, 0.3297, 0.0019], ["Si", 0.8261, 0.659, 0.9982], ["Si", 0.8333, 0.1637, 0.0022], ["C", 0.1648, 0.6648, 0.0134], ["C", 0.333, 0.9992, 0.0142], ["C", 0.1664, 0.1666, 0.0111], ["C", 0.33, 0.4992, 0.0143], ["C", 0.498, 0.831, 0.0146], ["C", 0.5011, 0.3342, 0.0124], ["C", 0.6651, 0.6648, 0.0147], ["C", 0.8318, 0.9968, 0.0145], ["C", 0.6667, 0.1629, 0.0158], ["C", 0.8334, 0.4988, 0.015], ["C", 0.9964, 0.8317, 0.0121], ["C", 0.0005, 0.3324, 0.014], ["Si", 0.1663, 0.6661, 0.0568], ["Si", 0.3331, 1.0, 0.0569], ["Si", 0.1664, 0.1666, 0.0557], ["Si", 0.3324, 0.4998, 0.0569], ["Si", 0.4995, 0.8326, 0.0571], ["Si", 0.5, 0.3337, 0.0564], ["Si", 0.6665, 0.6664, 0.0569], ["Si", 0.8331, 0.9989, 0.057], ["Si", 0.6667, 0.1657, 0.0578], ["Si", 0.8336, 0.5002, 0.0572], ["Si", 0.9988, 0.8332, 0.056], ["Si", 0.0006, 0.3334, 0.0569], ["C", 0.1667, 0.5, 0.0711], ["C", 0.3333, 0.8333, 0.0711], ["C", 0.1667, 1.0, 0.0711], ["C", 0.3333, 0.3333, 0.0711], ["C", 0.5, 0.6667, 0.0711], ["C", 0.5, 0.1667, 0.0711], ["C", 0.6667, 0.5, 0.0711], ["C", 0.8333, 0.8333, 0.0711], ["C", 0.6667, 1.0, 0.0711], ["C", 0.8333, 0.3333, 0.0711], ["C", 0.0, 0.6667, 0.0711], ["C", 0.0, 0.1667, 0.0711], ["Si", 0.1667, 0.5, 0.114], ["Si", 0.3333, 0.8333, 0.114], ["Si", 0.1667, 1.0, 0.114], ["Si", 0.3333, 0.3333, 0.114], ["Si", 0.5, 0.6667, 0.114], ["Si", 0.5, 0.1667, 0.114], ["Si", 0.6667, 0.5, 0.114], ["Si", 0.8333, 0.8333, 0.114], ["Si", 0.6667, 1.0, 0.114], ["Si", 0.8333, 0.3333, 0.114], ["Si", 0.0, 0.6667, 0.114], ["Si", 0.0, 0.1667, 0.114], ["C", 0.1667, 0.6667, 0.1283], ["C", 0.3333, 0.0, 0.1283], ["C", 0.1667, 0.1667, 0.1283], ["C", 0.3333, 0.5, 0.1283], ["C", 0.5, 0.8333, 0.1283], ["C", 0.5, 0.3333, 0.1283], ["C", 0.6667, 0.6667, 0.1283], ["C", 0.8333, 0.0, 0.1283], ["C", 0.6667, 0.1667, 0.1283], ["C", 0.8333, 0.5, 0.1283], ["C", 0.0, 0.8333, 0.1283], ["C", 0.0, 0.3333, 0.1283], ["Si", 0.1667, 0.6667, 0.171], ["Si", 0.3333, 0.0, 0.171], ["Si", 0.1667, 0.1667, 0.171], ["Si", 0.3333, 0.5, 0.171], ["Si", 0.5, 0.8333, 0.171], ["Si", 0.5, 0.3333, 0.171], ["Si", 0.6667, 0.6667, 0.171], ["Si", 0.8333, 0.0, 0.171], ["Si", 0.6667, 0.1667, 0.171], ["Si", 0.8333, 0.5, 0.171], ["Si", 0.0, 0.8333, 0.171], ["Si", 0.0, 0.3333, 0.171], ["C", 1.0, 0.5, 0.1851], ["C", 0.1667, 0.8333, 0.1851], ["C", 0.0, 0.0, 0.1851], ["C", 0.1667, 0.3333, 0.1851], ["C", 0.3333, 0.6667, 0.1851], ["C", 0.3333, 0.1667, 0.1851], ["C", 0.5, 0.5, 0.1851], ["C", 0.6667, 0.8333, 0.1851], ["C", 0.5, 1.0, 0.1851], ["C", 0.6667, 0.3333, 0.1851], ["C", 0.8333, 0.6667, 0.1851], ["C", 0.8333, 0.1667, 0.1851], ["Si", 1.0, 0.5, 0.228], ["Si", 0.1667, 0.8333, 0.228], ["Si", 0.0, 0.0, 0.228], ["Si", 0.1667, 0.3333, 0.228], ["Si", 0.3333, 0.6667, 0.228], ["Si", 0.3333, 0.1667, 0.228], ["Si", 0.5, 0.5, 0.228], ["Si", 0.6667, 0.8333, 0.228], ["Si", 0.5, 1.0, 0.228], ["Si", 0.6667, 0.3333, 0.228], ["Si", 0.8333, 0.6667, 0.228], ["Si", 0.8333, 0.1667, 0.228], ["C", 0.1667, 0.6667, 0.2423], ["C", 0.3333, 0.0, 0.2423], ["C", 0.1667, 0.1667, 0.2423], ["C", 0.3333, 0.5, 0.2423], ["C", 0.5, 0.8333, 0.2423], ["C", 0.5, 0.3333, 0.2423], ["C", 0.6667, 0.6667, 0.2423], ["C", 0.8333, 0.0, 0.2423], ["C", 0.6667, 0.1667, 0.2423], ["C", 0.8333, 0.5, 0.2423], ["C", 0.0, 0.8333, 0.2423], ["C", 0.0, 0.3333, 0.2423], ["H", 0.1667, 0.6667, 0.2665], ["H", 0.3333, 0.0, 0.2665], ["H", 0.1667, 0.1667, 0.2665], ["H", 0.3333, 0.5, 0.2665], ["H", 0.5, 0.8333, 0.2665], ["H", 0.5, 0.3333, 0.2665], ["H", 0.6667, 0.6667, 0.2665], ["H", 0.8333, 0.0, 0.2665], ["H", 0.6667, 0.1667, 0.2665], ["H", 0.8333, 0.5, 0.2665], ["H", 0.0, 0.8333, 0.2665], ["H", 0.0, 0.3333, 0.2665], ["O", 0.1228, 0.6648, 0.9071], ["O", 0.7151, 0.1137, 0.9116], ["O", 0.8347, 0.1689, 0.6578], ["N", 0.0022, 0.3496, 0.907], ["O", 0.0834, 0.5522, 0.8462], ["O", 0.3499, 0.3108, 0.7745], ["O", 0.6905, 0.3156, 0.9656], ["O", 0.0147, 0.0671, 0.7123], ["Sr", 0.572, 0.3965, 0.936], ["Sr", 0.1329, 0.1771, 0.9146], ["O", 0.6213, 0.3549, 0.776], ["Hf", 0.2255, 0.5421, 0.8132], ["O", 0.6053, 0.6059, 0.8363], ["N", 0.4935, 0.0592, 0.7743], ["O", 0.3182, 0.1582, 0.6578], ["Hf", 0.4424, 0.1972, 0.7528], ["Hf", 0.6149, 0.4418, 0.8635], ["O", 0.969, 0.7095, 0.7944], ["Hf", 0.1541, 0.5181, 0.932], ["O", 0.8867, 0.9383, 0.9025], ["O", 0.9747, 0.001, 0.9599], ["Hf", 0.6389, 0.2324, 0.8155], ["O", 0.1618, 0.8416, 0.6592], ["O", 0.611, 0.8433, 0.9026], ["Sr", 0.3854, 0.886, 0.6916], ["Hf", 0.4811, 0.3238, 0.6855], ["N", 0.7206, 0.9365, 0.7828], ["Hf", 0.8449, 0.0926, 0.8123], ["O", 0.7624, 0.8136, 0.7152], ["Hf", 0.3386, 0.0745, 0.8694], ["Hf", 0.1393, 0.013, 0.6886], ["O", 0.7895, 0.2178, 0.7868], ["Hf", 0.23, 0.1986, 0.8159], ["O", 0.0614, 0.8338, 0.7134], ["O", 0.6518, 0.3337, 0.6579], ["Hf", 0.7844, 0.9846, 0.9359], ["O", 0.1751, 0.8375, 0.9628], ["Hf", 0.6251, 0.0131, 0.8705], ["Hf", 0.34, 0.9821, 0.9393], ["O", 0.476, 0.2624, 0.8908], ["Hf", 0.5852, 0.6601, 0.7322], ["O", 0.3399, 0.6734, 0.6571], ["O", 0.9905, 0.4857, 0.9625], ["Hf", 0.5313, 0.4658, 0.7951], ["O", 0.3342, 0.6647, 0.9619], ["Sr", 0.9353, 0.8734, 0.7608], ["Hf", 0.5874, 0.7591, 0.8081], ["Hf", 0.1967, 0.5069, 0.68], ["O", 0.6757, 0.8526, 0.6581], ["O", 0.3038, 0.1618, 0.7159], ["Hf", 0.7555, 0.2646, 0.6899], ["N", 0.1978, 0.8463, 0.847], ["O", 0.3485, 0.158, 0.9608], ["O", 0.2603, 0.7375, 0.7857], ["O", 0.5292, 0.0356, 0.6565], ["O", 0.2154, 0.0048, 0.9084], ["O", 0.241, 0.0401, 0.788], ["Hf", 0.3248, 0.9262, 0.8054], ["O", 0.5039, 0.0003, 0.964], ["O", 0.3923, 0.7178, 0.8381], ["N", 0.4724, 0.3016, 0.8304], ["O", 0.5356, 0.456, 0.7204], ["Sr", 0.1281, 0.2635, 0.7466], ["Sr", 0.8839, 0.4759, 0.7665], ["O", 0.4845, 0.5178, 0.9634], ["Hf", 0.2795, 0.6388, 0.7474], ["O", 0.853, 0.46, 0.7119], ["N", 0.7878, 0.1933, 0.848], ["O", 0.808, 0.6358, 0.9623], ["Sr", 0.9744, 0.7708, 0.9239], ["Hf", 0.9819, 0.644, 0.6876], ["O", 0.851, 0.6633, 0.6586], ["O", 0.0291, 0.1159, 0.7954], ["N", 0.7818, 0.4468, 0.8374], ["Hf", 0.9012, 0.3842, 0.8685], ["O", 0.4874, 0.4769, 0.658], ["Hf", 0.6341, 0.0076, 0.7523], ["O", 0.1834, 0.1138, 0.8563], ["O", 0.1699, 0.3553, 0.96], ["O", 0.3287, 0.5987, 0.9035], ["N", 0.7678, 0.1131, 0.7162], ["O", 0.9905, 0.9992, 0.6567], ["Hf", 0.2734, 0.7378, 0.8743], ["O", 0.5639, 0.2106, 0.7128], ["O", 0.2846, 0.4863, 0.72], ["O", 0.4097, 0.9325, 0.8962], ["Hf", 0.8245, 0.3049, 0.9343], ["O", 0.8721, 0.7128, 0.8682], ["N", 0.6652, 0.6604, 0.7738], ["Hf", 0.502, 0.6687, 0.9329], ["O", 0.2086, 0.3664, 0.8289], ["O", 0.1685, 0.6503, 0.7117], ["Hf", 0.983, 0.6806, 0.8361], ["O", 0.8361, 0.1601, 0.9646], ["O", 0.1121, 0.4648, 0.7737], ["Hf", 0.8233, 0.9913, 0.6881], ["O", 0.6031, 0.5884, 0.9001], ["N", 0.4917, 0.0464, 0.8397], ["O", 0.1693, 0.3364, 0.6572], ["N", 0.4868, 0.7966, 0.736], ["O", 0.4012, 0.5814, 0.7874], ["N", 0.7137, 0.911, 0.8433], ["Hf", 0.7321, 0.782, 0.8751], ["N", 0.0133, 0.4986, 0.6607], ["O", 0.7706, 0.4057, 0.9003], ["N", 0.6512, 0.8226, 0.9617]]}, "definitions": "The barrier for holes is the channel's valence edge less the insulator's, and that for electrons is the insulator's conduction edge less the channel's. By our own rule, the glass's valence edge passes over one filled level for every 20 anions, which in oxides usually puts it 0.2 to 0.7 eV under the highest, and with nitrogen can put it further. Its conduction edge passes over up to as many empty levels that are spread over fewer than ten atoms.", "run_times": ["r²SCAN and HSE06 on the channel's crystal (8 atoms): 8 s on 16 vCPUs (Intel Xeon).", "melt, quench and vibrations of the glass with PET-MAD, 6 runs (105 atoms): 1,721 to 2,619 s each on 4 vCPUs (AMD EPYC).", "r²SCAN relaxation of the glass in the DFT code, 6 runs (105 atoms): 203 to 1,195 s each on 16 vCPUs (AMD EPYC, Intel Xeon).", "levels of the glass in the DFT code, once with HSE06 and twice with dielectric-dependent PBE0, 6 runs (105 atoms): 638 to 1,924 s each on 16 vCPUs (AMD EPYC, Intel Xeon).", "melt and quench of the insulator on the channel with PET-MAD, 10 runs (274 atoms): 914 to 1,472 s each on 16 vCPUs (AMD EPYC, Intel Xeon).", "r²SCAN relaxation of the stack in the DFT code, 10 runs (370 atoms): 238 to 1,042 s each on 16 vCPUs (AMD EPYC, Intel Xeon)."]}